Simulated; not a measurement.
{"formula": "SrIn2O4", "space_group": "Pnma", "property": "the band gap in LAK, TASK, mTASK or HLE17, semilocal stand-ins for a hybrid", "method": {"name": "a meta-GGA made for gaps, starting from the crystal as relaxed in r²SCAN", "program": "VASP 6.6.1", "settings": {"functional": "LAK"}, "run_in": "LAK", "in_general": "Each meta-GGA is self-consistent on the ground state's structure and magnetic order, without spin–orbit coupling. Against measured gaps, our mean signed errors for s–p semiconductors and for insulators over 4.5 eV were: TASK +0.1 and −0.5 eV, mTASK +0.4 and +0.5, LAK −0.2 and −2.4, HLE17 −0.3 and −1.7, and r²SCAN −0.6 and −2.5. All were low for oxides with empty d shells, and TASK averaged −0.7 in oxides and fluorides. VASP gives the levels, and our own scripts find the band edges. Any check in GPAW calls Libxc through a wrapper of our own for LAK and HLE17, and makes some of its PAW files afresh."}, "structure": {"cell": {"a": 9.85, "b": 3.276, "c": 11.531}, "sites": [["Sr", "4c", 0.2442, 0.25, 0.1526], ["In", "4c", 0.0695, 0.25, 0.3887], ["In", "4c", 0.0812, 0.25, 0.8939], ["O", "4c", 0.0805, 0.25, 0.5745], ["O", "4c", 0.2933, 0.25, 0.8334], ["O", "4c", 0.3792, 0.25, 0.5211], ["O", "4c", 0.4773, 0.25, 0.2828]], "relaxed_in": "r²SCAN", "starting_structure": "a measured one from the Crystallography Open Database"}, "values": {"band_gap_in_LAK_in_eV": 2.9, "excess_of_the_least_direct_gap_over_the_band_gap_in_LAK_in_eV": 0.05}, "notes_on_the_results": {"notes": ["Band gap in LAK, by VASP, on the structure that r²SCAN gave: 2.90 eV, indirect, from a point near k = (0, 0.2, 0.41) to Γ. The least direct gap is 2.95 eV, at Γ. Here k is in the reciprocal axes of the conventional cell.", "Band gap in r²SCAN itself, by our DFT code in the ground state: 2.59 eV, indirect, from a point near k = (0, 0.19, 0.41) to Γ."]}, "run_times": {"this_calculation": ["VASP, LAK ground state and band-edge search (28 atoms, 24 k-points): 33 min on 16 vCPUs (AMD EPYC)."]}}